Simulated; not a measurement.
{"formula": "RbCuO", "space_group": "I4/mmm", "property": "elastic stiffness", "method": {"name": "r²SCAN, from the stresses under strains of about 1% with the atoms relaxed, at 0 K", "program": "dft", "known_error": "In our tests of r²SCAN on semiconductors and insulators without moments, the bulk modulus was typically 6% from the measured one (167 crystals), and the shear modulus 4%, mostly too high (57)."}, "notes": ["The constants are the independent ones, in Voigt's notation, with x along a and y in the plane of a and b.", "The first three moduli are a polycrystal's, as Hill's means of Reuss's and Voigt's bounds, and they give the sound speeds and the Debye temperature. The hydrostatic bulk modulus is a single crystal's, in the limit of zero pressure. The minimum conductivity is Cahill's estimate of what vibrations alone would carry in the same solid fully disordered, at high temperature, and isn't the crystal's.", "An elastically stable crystal can still have unstable vibrations.", "The remaining notes are on the crystal's structure and ground state.", "r²SCAN puts Cu's and Ag's filled d levels too high, so such a compound's gap is typically 0.8 to 1.5 eV too narrow, and can close."], "values": {"bulk_modulus_GPa": 30.8, "shear_modulus_GPa": 12.3, "young_modulus_GPa": 32.6, "poisson_ratio": 0.32, "elastically_stable": true, "elastic_constants_GPa": {"C11": 52.3, "C12": 23.5, "C13": 16.8, "C33": 58.9, "C44": 6.9, "C66": 19.0}, "density_g_per_cm3": 4.19, "hydrostatic_bulk_modulus_GPa": 30.8, "bulk_modulus_bounds_GPa": [30.8, 30.8], "shear_modulus_bounds_GPa": [11.0, 13.7], "universal_anisotropy_index": 1.2, "bulk_over_shear_modulus": 2.51, "young_moduli_along_x_y_z_GPa": [40.1, 40.1, 51.5], "linear_compressibilities_along_x_y_z_per_TPa": [10.8, 10.8, 10.8], "longitudinal_sound_speed_km_per_s": 3.36, "transverse_sound_speed_km_per_s": 1.71, "mean_sound_speed_km_per_s": 1.92, "debye_temperature_K": 205, "minimum_lattice_thermal_conductivity_W_per_m_K": 0.48}, "structure": {"cell": {"a": 9.477, "c": 5.822}, "sites": [["Rb", "8i", 0.3047, 0, 0], ["Cu", "8h", 0.3645, 0.3645, 0], ["O", "8j", 0.2286, 0.5, 0]], "relaxed_in": "r²SCAN", "starting_structure": "a calculated one from the Materials Project"}, "ground_state": {"method": "r²SCAN", "program": "dft", "energy_above_hull_meV_per_atom": 0, "magnetic_order": "none"}, "notes_on_the_results": {"notes": ["The remaining notes are on the crystal's structure and ground state.", "The crystal's relaxation began in space group I-4m2 with 12 atoms in the primitive cell, and ended within 0.03 Å of the higher symmetry of space group I4/mmm."]}, "run_times": {"this_property": ["r²SCAN relaxation in a fixed cell for the elastic constants, 4 runs (12 atoms, 81 k-points): from 14 s (4 steps) to 17 s (3 steps) on 16 vCPUs (AMD EPYC), summing to 62 s.", "r²SCAN relaxation in a fixed cell for the elastic constants (12 atoms, 81 k-points, 1 step): 16 s on 4 vCPUs (AMD EPYC).", "Together these used 18 vCPU-minutes."]}}